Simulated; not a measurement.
{"title": "Selective deposition: a molecule's loss from a full layer of Hacac [acetylacetone (enol)] on amorphous Si₃N₄ with 4.3 NH₂ and 4.3 NH per nm², by H₂O [water]", "notation": "A star marks what is bound to the surface. Where an atom or a bond is called the face's, it may be the layer's.", "scope": "Only a few sorts of loss were searched, and “the by-product” is whatever leaves the layer. No other isomer of what leaves was searched.", "series": [{"series": "Selective deposition: a molecule's loss from a layer of Hacac [acetylacetone (enol)] on each surface, by H₂O [water]", "what_changes": "the surface"}, {"series": "Selective deposition: a molecule's loss from a layer of each inhibitor on amorphous Si₃N₄ with 4.3 NH₂ and 4.3 NH per nm², by H₂O [water]", "what_changes": "the inhibitor"}, {"series": "Selective deposition: a molecule's loss from a layer of Hacac [acetylacetone (enol)] on amorphous Si₃N₄ with 4.3 NH₂ and 4.3 NH per nm², by each co-reactant", "what_changes": "the co-reactant"}], "method": {"slab": "The slab was cut from a glass that learned NEP potentials quenched from the melt, and that r²SCAN+rVV10 relaxed to zero stress. Its lower part is held, and the cut bonds there are capped with H. The learned PET-MAD-S 1.6 annealed both the glass and the slab's top, and r²SCAN+rVV10 then chose among several forms. It carries a layer of C₅H₇O₂ from Hacac, held by O–Si bonds, in place of some of the face's NH₂ (Hacac + NH₂* → C₅H₇O₂* + NH₃), with 4 in the cell, or 3.4 per nm². Learned potentials proposed that packing, and it's full by our own criterion. For each sort of loss up to three molecules were tried, from the half that the potential finds better held (or the nearest pairs, for a disulfide), and the easiest is given. A weaker one may go sooner, and the last ones later. For this record DFT relaxed all but the 39 held atoms of the slab's 149 (Si₃₁C₂₀H₄₈N₄₂O₈), in a periodic cell of 10.73 by 10.87 Å at 87° (1.16 nm²) that is 27.5 Å high.", "dft": "Plane-wave PAW DFT, with a cutoff of 540 eV (around which the plane waves fade out), the Γ point alone, Gaussian smearing of 0.01 eV and a dipole correction. Each gas is one molecule in a box, at the same cutoff. Structures were converged on r²SCAN+rVV10's own forces, to 0.03 eV/Å unless a doubt says otherwise, by our optimiser, in which a learned potential only chooses the next point. Each energy is then a single point with a search for lower electronic states, magnetic ones included. The values in HSE06-D3(BJ), optB88-vdW, rev-vdW-DF2 and ωB97M-V are such single points on r²SCAN+rVV10's structures, and not those methods' own minima or saddles.", "search_for_poses": "The bound state is the lowest unreacted one that the searches for reactions met, so only places near the reacting sites were tried.", "search_for_reactions": "The sorts of reaction were chosen by rule, from the molecule's groups and the face's sites. Each was searched with the potential PET-MAD (PET-MAD-S 1.6, learned from r²SCAN without spin), with D3(BJ) added, from many docked starts at a few sites of each kind, by climbing from half-made bonds and by driving them. DFT followed the likeliest paths of the likeliest sorts, going by their tops and by how firmly their products are held. A product is its own path's, and a lower one may lie at another site. A saddle has a negative curvature in DFT, and was followed down on both sides. No barrier was searched for between the gas, the bound state and a path's own start. A lower path, or another reaction altogether, may exist.", "warnings": "The optimiser's points go through the program's interface for dynamics, which can warn of a trajectory's energy whenever the search jumps to an unrelated structure. A real change of electronic state at a given structure shows against its single point, and is then listed as a doubt.", "states": "All of these are r²SCAN+rVV10's, unless a key names another method. An atom's number is its place in the cell, and a bonded neighbour is any atom within about 1.3 times the sum of the covalent radii, which at a saddle can be a mere contact. Energies count from the surface before the step, with any arriving gas far away. An imaginary wavenumber is from DFT's curvature along a direction that the optimiser's model gave, so its size is a lower limit. A slab's gap and edges are those of the whole thin slab at its k-points, surface states and underside included, so they aren't the material's own. Where a molecule has no bound empty level, its LUMO is a state of its box. The dipole is the whole cell's, and is positive where its positive end is on top. Lists of vibrations hold the other atoms still, and so can give a smaller imaginary one. Positions are those of the molecule and the atoms that hold it, with the vacuum along +z."}, "known_errors": ["This method's transition states missed our check against measurements: r²SCAN+rVV10 put 18 of 19, mostly of small molecules on silicon and metals, lower against the gas than experiments do, and was off by 0.38 eV on average (76% of their mean size, or 3.7 decades in a rate at 250 °C), and rev-vdW-DF2 by 0.30 eV (59%). A second check judged r²SCAN+rVV10's mean errors by pass marks that we fixed beforehand. Its measurements are mostly of small molecules, and its desorptions mostly of weakly bound ones, near 200 K. The 55 free-energy barriers to desorption from metals were 22% off, mostly too high, which passes, but is no better than guessing one value for all (rev-vdW-DF2 was 30% off, mostly too low, and misses). Without Au and Ag r²SCAN+rVV10's error is 32%, which would miss. The 31 on bare oxides and graphite were 18% off, which passes (rev-vdW-DF2 was 29% off, and misses). The 20 prefactors of desorption were 1.5 decades off, mostly too high, which only just passes, but is no better than guessing one value for all. The 16 free-energy barriers to a first reaction on metals were 26% off, mostly too low, which misses (rev-vdW-DF2 was 26% off, mostly too low, and misses). The 14 free-energy barriers to a layer's decomposition on metals were 51% off, mostly too high, which misses, and is no better than guessing one value for all (rev-vdW-DF2 was 50% off, and misses). The worst was four times too high, in a perfect layer that left its fragments no free site, and 3 more layers gave no value. The 10 chances that a precursor reacts at a collision were 4.2 decades off, too high in 8, which misses, and is no better than guessing one value for all (rev-vdW-DF2 was 4.0 decades off, too high in 8, and misses). About half of those references are our estimates from the dose that saturates a face, whereas the calculation is for its best site. The 12 chances that H₂ or CH₄ reacts at a collision with a metal were 1.6 decades off, too high in 12, which passes (rev-vdW-DF2 was 1.0 decades off, too high in 10, and passes). The 43 full layers' densities were 27% off, which misses. On metals the outcome was right for 42 of 43 molecules that react on heating, and 18 of 27 that leave whole, which misses. Another 5 of its slowest cases hadn't ended. No rate was checked for a precursor of Mo, Ru or Hf, on a native oxide, or for any precursor on a layer.", "Outside the rates, energies are electronic ones, extrapolated to no smearing, with no zero-point, thermal or entropy terms and no spin–orbit coupling. They hold for this slab and coverage, and the slab's size wasn't varied for this case.", "The layer is one small, perfect patch, and its neighbours' rearranging adds noise to every energy. A molecule beside a gap, a step or an earlier loss may go much sooner. One that has made further bonds to the face or to its neighbours, which this layer leaves out, may go much later.", "These are calculated steps on ideal slabs, and no forecast of whether or where a film grows, even where the methods agree. A rule that we built on such steps called 22 of 50 published cases of selective deposition rightly (44%), where always saying “no selectivity” gets 25.", "The Si₃N₄ slab isn't in its lowest form. The values here count from the slab as it was prepared, unless they say otherwise."], "doubts": ["This is one patch of 1.2 nm² of one glass, whose sites differ from each other and from other patches'. Its top has tetrahedra that share an edge, which may be unusually reactive.", "Some of these results are doubtful; see the notes after them."], "binding": {"value": {"quantity": "adsorption energy, which is negative where it binds. With its sign turned it's the barrier to desorption, if none lies in the way of adsorption", "eV": {"r²SCAN+rVV10": -0.4, "HSE06-D3(BJ)": -0.37, "optB88-vdW": -0.38, "rev-vdW-DF2": -0.35, "ωB97M-V": -0.33}, "agreement": "The slab's 5 methods with dispersion agree on the sign, and span 0.07 eV, or 18% of r²SCAN+rVV10's value."}, "held_by": "1 hydrogen bond between its H and the face's O", "shortest_distances_Å": {"its H to the face's O": 1.76}, "states": {"the surface alone": {"bonded_neighbours_Å": {"C97": "H104 1.08, C98 1.36, C95 1.45", "O110": "C109 1.23"}, "bader_charges_e": {"C97": -0.04, "O110": -1.21}, "gap_eV": {"r²SCAN+rVV10": 2.8, "HSE06-D3(BJ)": 3.82}, "band_edges_from_the_vacuum_eV": {"r²SCAN+rVV10": {"highest_filled": -5.11, "lowest_empty": -2.31}, "HSE06-D3(BJ)": {"highest_filled": -5.7, "lowest_empty": -1.88}}, "dipole_e_Å": 0.1}, "the free molecule": {"bonded_neighbours_Å": {"O150": "H151 0.96, H152 0.96", "H151": "O150 0.96", "H152": "O150 0.96"}, "bader_charges_e": {"O150": -1.13, "H151": 0.57, "H152": 0.57}, "homo_lumo_gap_eV": {"r²SCAN+rVV10": 7.22, "HSE06-D3(BJ)": 7.97}}, "the bound molecule": {"bonded_neighbours_Å": {"C97": "H104 1.08, C98 1.36, C95 1.45", "O110": "C109 1.24", "O150": "H151 0.96, H152 0.98", "H151": "O150 0.96", "H152": "O150 0.98"}, "bader_charges_e": {"C97": -0.06, "O110": -1.21, "O150": -1.2, "H151": 0.55, "H152": 0.62, "sum over the atoms from the gas": -0.03}, "gap_eV": {"r²SCAN+rVV10": 2.86, "HSE06-D3(BJ)": 3.89}, "dipole_e_Å": -0.17}}, "vibrations": {"method": "r²SCAN+rVV10, harmonic, with imaginary wavenumbers written as negative", "moving_atoms": "H2O2", "zero_point_energy_less_the_reactants_eV": 0.08, "wavenumbers_per_cm": [3809, 3487, 1654, 1077, 677, 427, 412, 300, 258, 161, 91, 71]}, "positions_Å": "C95 0.23 4.74 16.75; C97 1.53 5.11 16.22; C98 1.96 5.09 14.92; H104 2.30 5.31 16.95; C109 -0.04 10.72 16.76; O110 -0.39 9.90 17.62; O150 1.12 7.68 18.09; H151 1.12 7.36 17.18; H152 0.61 8.52 18.05"}, "reactions": [{"sort": "the group's replacement by the co-reactant", "equation": "C₅H₇O₂* + H₂O → Hacac + OH*", "reacting_bonds": {"where_the_path's_search_began": "at a Si atom bonded to three N and one O, for the first molecule that was tried", "bonds_to_form": ["H151–O124", "O150–Si64"], "bonds_to_break": ["O150–H151", "O128–Si64"]}, "outcome": "Two saddles were found on the path.", "doubts": ["Some of these results are doubtful; see the notes after them."], "values": [{"quantity": "barrier, from the bound molecule to the highest saddle", "eV": {"r²SCAN+rVV10": 0.9, "HSE06-D3(BJ)": 1.01, "optB88-vdW": 0.95, "rev-vdW-DF2": 0.9, "ωB97M-V": 1.09}, "agreement": "The slab's 5 methods with dispersion span 0.19 eV, or 21% of r²SCAN+rVV10's value."}, {"quantity": "energy of the highest saddle, from the reactants apart", "eV": {"r²SCAN+rVV10": 0.5, "HSE06-D3(BJ)": 0.65, "optB88-vdW": 0.58, "rev-vdW-DF2": 0.55, "ωB97M-V": 0.76}, "agreement": "The slab's 5 methods with dispersion agree on the sign, and span 0.26 eV, or 52% of r²SCAN+rVV10's value."}, {"quantity": "reaction energy with all the products on the surface, from the reactants apart", "eV": {"r²SCAN+rVV10": -0.86, "HSE06-D3(BJ)": -0.81, "optB88-vdW": -0.82, "rev-vdW-DF2": -0.87, "ωB97M-V": -0.61}, "agreement": "The slab's 5 methods with dispersion agree on the sign, and span 0.26 eV, or 30% of r²SCAN+rVV10's value."}, {"quantity": "reaction energy with the by-product in the gas, from the reactants apart", "eV": {"r²SCAN+rVV10": -0.23, "HSE06-D3(BJ)": -0.24, "optB88-vdW": -0.03, "rev-vdW-DF2": -0.3, "ωB97M-V": 0.03}, "agreement": "The slab's 5 methods with dispersion lie on both sides of zero, and span 0.33 eV, or 143% of r²SCAN+rVV10's value."}, {"quantity": "desorption energy of the by-product, which includes the surface's relaxation afterwards, with no barrier searched for", "eV": {"r²SCAN+rVV10": 0.63, "HSE06-D3(BJ)": 0.57, "optB88-vdW": 0.79, "rev-vdW-DF2": 0.57, "ωB97M-V": 0.64}, "agreement": "The slab's 5 methods with dispersion agree on the sign, and span 0.22 eV, or 35% of r²SCAN+rVV10's value."}], "states": [{"state": "the path's start", "is": "a minimum", "energy_eV": 0.28, "lengths_Å": {"H151–O124": 2.31, "O150–Si64": 3.05, "O150–H151": 0.96, "O128–Si64": 1.68}}, {"state": "saddle 1", "is": "a saddle", "energy_eV": 0.48, "lengths_Å": {"H151–O124": 1.66, "O150–Si64": 2.23, "O150–H151": 1.0, "O128–Si64": 1.71}, "angles_deg": {"O150–H151–O124": 177, "H151–O150–Si64": 107, "O128–Si64–O150": 73}, "imaginary_wavenumber_per_cm": 52, "bonded_neighbours_Å": {"Si64": "N65 1.70, N43 1.73, N55 1.75, O128 1.71, O150 2.23", "O124": "C123 1.24", "O128": "C126 1.32, Si64 1.71", "O150": "H152 0.99, H151 1.00, Si64 2.23", "H151": "O150 1.00"}, "bader_charges_e": {"Si64": 3.26, "O124": -1.22, "O128": -1.42, "O150": -1.29, "H151": 0.63}, "gap_eV": {"r²SCAN+rVV10": 2.84, "HSE06-D3(BJ)": 3.85}, "dipole_e_Å": 0.07}, {"state": "intermediate 1", "is": "a minimum", "energy_eV": 0.47, "lengths_Å": {"H151–O124": 1.52, "O150–Si64": 2.01, "O150–H151": 1.02, "O128–Si64": 1.74}}, {"state": "saddle 2", "is": "a saddle", "energy_eV": 0.5, "lengths_Å": {"H151–O124": 1.23, "O150–Si64": 1.84, "O150–H151": 1.17, "O128–Si64": 1.81}, "angles_deg": {"O150–H151–O124": 176, "H151–O150–Si64": 119, "O128–Si64–O150": 78}, "imaginary_wavenumber_per_cm": 226, "bonded_neighbours_Å": {"Si64": "N65 1.71, N55 1.78, N43 1.78, O128 1.81, O150 1.84", "O124": "H151 1.23, C123 1.27", "O128": "C126 1.30, Si64 1.81", "O150": "H152 0.99, H151 1.17, Si64 1.84", "H151": "O150 1.17, O124 1.23"}, "bader_charges_e": {"Si64": 3.27, "O124": -1.22, "O128": -1.38, "O150": -1.39, "H151": 0.65}, "gap_eV": {"r²SCAN+rVV10": 2.39, "HSE06-D3(BJ)": 3.36}, "dipole_e_Å": 0.2}, {"state": "the path's end", "is": "a minimum", "energy_eV": -0.86, "lengths_Å": {"H151–O124": 1.05, "O150–Si64": 1.64, "O150–H151": 3.48, "O128–Si64": 5.28}, "bonded_neighbours_Å": {"Si64": "O150 1.64, N65 1.69, N43 1.70, N55 1.72", "O124": "H151 1.05, C123 1.32", "O128": "C126 1.26", "O150": "H152 0.97, Si64 1.64", "H151": "O124 1.05"}, "bader_charges_e": {"Si64": 3.26, "O124": -1.21, "O128": -1.2, "O150": -1.49, "H151": 0.65}, "gap_eV": {"r²SCAN+rVV10": 2.71, "HSE06-D3(BJ)": 3.69}, "dipole_e_Å": 0.32}, {"state": "the surface after the step", "is": "a minimum", "lengths_Å": {"O150–Si64": 1.65}, "bonded_neighbours_Å": {"Si64": "O150 1.65, N65 1.69, N43 1.69, N55 1.72", "O150": "H152 0.97, Si64 1.65"}, "bader_charges_e": {"Si64": 3.26, "O150": -1.45}, "gap_eV": {"r²SCAN+rVV10": 2.9, "HSE06-D3(BJ)": 3.93}, "band_edges_from_the_vacuum_eV": {"r²SCAN+rVV10": {"highest_filled": -5.46, "lowest_empty": -2.56}, "HSE06-D3(BJ)": {"highest_filled": -6.06, "lowest_empty": -2.13}}, "dipole_e_Å": -0.12}, {"state": "the leaving gas", "is": "a molecule of C₅H₈O₂", "lengths_Å": {"H151–O124": 1.03}, "bonded_neighbours_Å": {"O124": "H151 1.03, C123 1.31", "O128": "C126 1.25", "H151": "O124 1.03"}, "bader_charges_e": {"O124": -1.2, "O128": -1.2, "H151": 0.64}, "homo_lumo_gap_eV": {"r²SCAN+rVV10": 4.08, "HSE06-D3(BJ)": 4.96}}], "vibrations_at_its_top": {"method": "r²SCAN+rVV10, harmonic, with imaginary wavenumbers written as negative", "moving_atoms": "C5H11NO3Si", "zero_point_energy_less_the_reactants_eV": 0.03, "wavenumbers_per_cm": [3365, 3228, 3178, 3157, 3140, 3101, 3090, 3060, 3019, 3012, 1665, 1609, 1570, 1503, 1471, 1455, 1450, 1428, 1389, 1377, 1341, 1288, 1218, 1178, 1165, 1094, 1073, 1055, 1050, 1048, 1039, 1030, 962, 954, 925, 831, 783, 727, 710, 663, 627, 615, 575, 535, 526, 508, 458, 444, 417, 366, 352, 278, 247, 230, 192, 189, 170, 158, 145, 126, 109, 62, -230]}, "positions_Å": {"saddle 2": "N43 6.98 7.61 11.15; N55 8.94 8.81 12.22; Si64 7.84 7.50 12.70; N65 8.76 6.07 12.60; C122 4.81 7.62 17.55; C123 5.72 7.67 16.36; O124 5.15 7.74 15.23; C125 7.11 7.53 16.54; C126 8.10 7.66 15.58; C127 9.50 7.32 15.92; O128 7.89 8.15 14.39; H129 4.54 6.58 17.73; H130 3.90 8.17 17.34; H131 5.29 8.00 18.45; H132 7.45 7.30 17.55; H133 10.10 8.23 15.90; H134 9.58 6.87 16.90; H135 9.89 6.63 15.16; O150 6.38 6.68 13.47; H151 5.80 7.23 14.31; H152 5.81 6.22 12.80", "the surface after the step": "N43 7.01 7.61 11.11; N55 8.97 8.85 12.33; Si64 7.93 7.51 12.53; N65 8.70 6.01 12.46; O150 7.06 7.56 13.93; H152 7.57 7.21 14.67"}, "notes_on_the_results": {"doubts": ["The path's start lies 0.68 eV above the adsorbed complex. No path up to it was converged, so a higher saddle may lie there."]}}], "rates": {"about": "Rates are by transition-state theory, from each named method's energies on r²SCAN+rVV10's structures, with a value for each temperature. The spread is the range of the methods' logarithms. rev-vdW-DF2 and optB88-vdW are close kin, so their agreement shows little. Gases are ideal, with their translation, rigid rotation, symmetry number and spin. Calculated vibrations are r²SCAN+rVV10's harmonic ones, of the whole molecule and of the surface's light atoms that it engages. A small imaginary one counts as real, and any under 50 cm⁻¹ is raised to that. Every site is taken to cover 0.2 nm², to match the calculated one, to ignore its neighbours and to trap each molecule that strikes it while it's empty. Desorption follows from that by detailed balance. “At once” marks a constant over kT/h, about 10¹³ s⁻¹, where this theory fails and no spread is given. A reaction's rate is how fast an unreacted site is converted for good, if that were its only reaction. A layer's group that leaves as a molecule counts as lost only once it's in the gas. The rate includes the wait for a molecule, so it can't exceed the collisions, and methods that all reach that limit may still differ on the barrier. Tunnelling, other conformers and a weakly bound molecule's free gliding are left out, so the spread isn't the whole error. These are single steps on an ideal face, and not rates of growth.", "celsius": [150, 250, 350, 450], "gas_pressure_Pa": 10, "log10_collisions_with_a_site_per_second": [4.8, 4.7, 4.7, 4.7], "the_whole_molecule": {"vibrations": "calculated", "entropy_of_adsorption_J_per_mol_K_at_250_C_and_1_bar": -130, "desorption": {"log10_prefactor_per_second_at_250_C": 15.3, "arrhenius_activation_energy_eV_at_250_C": {"r²SCAN+rVV10": 0.3, "optB88-vdW": 0.27, "HSE06-D3(BJ)": 0.26}, "log10_rate_constant_per_second": {"r²SCAN+rVV10": [11.8, 12.5, 12.9, "at once"], "rev-vdW-DF2": [12.5, "at once", "at once", "at once"], "optB88-vdW": [12.1, 12.7, "at once", "at once"], "HSE06-D3(BJ)": [12.2, 12.8, "at once", "at once"], "ωB97M-V": [12.6, "at once", "at once", "at once"], "spread": [0.8, null, null, null]}}, "log10_share_of_sites_taken_if_it_did_not_react": {"r²SCAN+rVV10": [-7.0, -7.7, -8.2, -8.6], "rev-vdW-DF2": [-7.7, -8.3, -8.7, -9.0], "optB88-vdW": [-7.3, -8.0, -8.4, -8.7], "HSE06-D3(BJ)": [-7.4, -8.1, -8.5, -8.8], "ωB97M-V": [-7.9, -8.4, -8.8, -9.1], "spread": [0.9, 0.7, 0.6, 0.5]}}, "reactions": [{"equation": "C₅H₇O₂* + H₂O → Hacac + OH*", "vibrations": "calculated", "over_its_transition_state_from_the_bound_molecule": {"log10_prefactor_per_second_at_250_C": 10.8, "arrhenius_activation_energy_eV_at_250_C": {"r²SCAN+rVV10": 0.8, "rev-vdW-DF2": 0.8, "optB88-vdW": 0.85, "HSE06-D3(BJ)": 0.91, "ωB97M-V": 0.99}, "log10_rate_constant_per_second": {"r²SCAN+rVV10": [1.2, 3.1, 4.3, 5.2], "rev-vdW-DF2": [1.3, 3.1, 4.4, 5.2], "optB88-vdW": [0.6, 2.6, 3.9, 4.8], "HSE06-D3(BJ)": [-0.1, 2.0, 3.4, 4.4], "ωB97M-V": [-1.0, 1.3, 2.8, 3.9], "spread": [2.3, 1.8, 1.6, 1.3]}}, "log10_reverse_rate_constant_per_second": {"r²SCAN+rVV10": [-4.8, -1.8, 0.2, 1.6], "rev-vdW-DF2": [-5.5, -2.4, -0.3, 1.2], "optB88-vdW": [-5.2, -2.2, -0.1, 1.4], "HSE06-D3(BJ)": [-6.0, -2.8, -0.6, 1.0], "ωB97M-V": [-4.9, -1.9, 0.1, 1.6], "spread": [1.2, 1.0, 0.8, 0.6]}, "desorption_of_its_by_product": {"log10_prefactor_per_second_at_250_C": 17.8, "arrhenius_activation_energy_eV_at_250_C": {"r²SCAN+rVV10": 0.54, "optB88-vdW": 0.7, "ωB97M-V": 0.55}, "log10_rate_constant_per_second": {"r²SCAN+rVV10": [11.3, 12.6, "at once", "at once"], "rev-vdW-DF2": [12.1, "at once", "at once", "at once"], "optB88-vdW": [9.4, 11.0, 12.1, 12.9], "HSE06-D3(BJ)": [12.1, "at once", "at once", "at once"], "ωB97M-V": [11.2, 12.5, "at once", "at once"], "spread": [2.7, null, null, null]}}, "log10_chance_that_a_colliding_molecule_reacts_before_it_leaves": {"r²SCAN+rVV10": [-10.5, -9.4, -8.6, -8.0], "rev-vdW-DF2": [-11.2, -9.9, -9.0, -8.4], "optB88-vdW": [-11.5, -10.1, -9.2, -8.6], "HSE06-D3(BJ)": [-12.3, -10.8, -9.8, -9.1], "ωB97M-V": [-13.6, -11.9, -10.7, -9.8], "spread": [3.1, 2.5, 2.1, 1.8]}, "log10_rate_per_site_per_second": {"r²SCAN+rVV10": [-5.8, -4.7, -3.9, -3.3], "rev-vdW-DF2": [-6.4, -5.2, -4.3, -3.7], "optB88-vdW": [-6.7, -5.4, -4.5, -3.9], "HSE06-D3(BJ)": [-7.5, -6.1, -5.1, -4.4], "ωB97M-V": [-8.8, -7.2, -6.0, -5.2], "spread": [3.0, 2.5, 2.1, 1.9]}}]}, "notes_on_the_results": {"doubts": ["The layer is crowded, in that its weakest molecule gains 0.3 eV less than a lone one in r²SCAN+rVV10. Any one molecule's loss can relieve that, so a fast loss may only thin the layer."]}, "run_times": ["r²SCAN+rVV10 relaxation, with the learned potential PET-MAD choosing the steps, 5 runs (137 to 152 atoms): 47 to 134 s each on 16 vCPUs (AMD EPYC).", "r²SCAN+rVV10 single point, with a search for lower electronic states, 10 runs (137 to 152 atoms): 65 to 131 s each on 16 vCPUs (AMD EPYC, Intel Xeon).", "r²SCAN+rVV10 relaxation of a molecule in the DFT code, with the learned potential PET-MAD choosing the steps, 2 runs (3 to 15 atoms): 14 to 66 s each on 8 vCPUs (AMD EPYC).", "r²SCAN+rVV10 single point of a molecule in the DFT code, with a search for lower electronic states, 2 runs (3 to 15 atoms): 15 to 46 s each on 8 vCPUs (AMD EPYC).", "search for the step's paths with the learned potential PET-MAD and D3(BJ) (152 atoms): 5,041 s on 32 vCPUs (AMD EPYC).", "r²SCAN+rVV10 search for saddles and their ends in the DFT code, with the learned potential PET-MAD choosing the steps (152 atoms): 3,516 s on 16 vCPUs (Intel Xeon).", "anneals by molecular dynamics, and relaxations with a learned potential, and not DFT (137 atoms): 15 s on one shared H100.", "rev-vdW-DF2 single point of a molecule in the DFT code, with a search for lower electronic states, 2 runs (3 to 15 atoms): 9 to 35 s each on 8 vCPUs (AMD EPYC).", "optB88-vdW single point of a molecule in the DFT code, with a search for lower electronic states, 2 runs (3 to 15 atoms): 16 to 38 s each on 8 vCPUs (AMD EPYC).", "HSE06-D3(BJ) single point of a molecule in the DFT code, with a search for lower electronic states, 2 runs (3 to 15 atoms): 10 to 45 s each on 8 vCPUs (AMD EPYC).", "ωB97M-V single point of a molecule in the DFT code, with a search for lower electronic states, 2 runs (3 to 15 atoms): 44 to 101 s each on 8 vCPUs (AMD EPYC).", "rev-vdW-DF2 single point, with a search for lower electronic states (149 atoms): 51 s on 16 vCPUs (AMD EPYC).", "optB88-vdW single point, with a search for lower electronic states (149 atoms): 85 s on 16 vCPUs (Intel Xeon).", "HSE06-D3(BJ) single point, with a search for lower electronic states (149 atoms): 13 s on one H200.", "ωB97M-V single point, with a search for lower electronic states (149 atoms): 28 s on one H200.", "rev-vdW-DF2 single points on 5 structures in the DFT code, with a search for lower electronic states (152 atoms): 307 s on 16 vCPUs (AMD EPYC).", "optB88-vdW single points on 5 structures in the DFT code, with a search for lower electronic states (152 atoms): 261 s on 16 vCPUs (AMD EPYC).", "HSE06-D3(BJ) single points on 5 structures in the DFT code, with a search for lower electronic states (152 atoms): 62 s on one H200.", "ωB97M-V single points on 5 structures in the DFT code, with a search for lower electronic states (152 atoms): 169 s on one H200.", "r²SCAN+rVV10 force constants by finite differences in the DFT code, 11 runs (137 to 152 atoms): 88 to 692 s each on 16 vCPUs (AMD EPYC, Intel Xeon).", "r²SCAN+rVV10 force constants by finite differences in the DFT code, 2 runs (3 to 15 atoms): 57 to 744 s each on 8 vCPUs (AMD EPYC)."]}